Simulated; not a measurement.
{"formula": "LaAg2Al", "space_group": "P6_3/mmc", "property": "electric field gradients and quadrupole couplings", "method": {"name": "r²SCAN", "program": "dft", "known_error": "In our tests on 74 crystals, 83 quadrupole couplings of various elements lay typically 10% from the measured ones, and within 25% four times in five, though small ones can be far off."}, "notes": ["The gradients are for atoms at rest. Vzz is the tensor's principal value of largest size. A coupling is the size of eQVzz/h, for the isotope's tabulated quadrupole moment Q (Stone, IAEA, INDC(NDS)-0833, 2021)."], "caution": "Some of these results are doubtful; see the notes after them.", "values": {"sites": {"La": {"Vzz_1e21_V_per_m2": -2.44, "asymmetry": 0.0, "isotope": "139La", "quadrupole_coupling_size_MHz": 12.2, "highest_NQR_line_MHz": 2.61}, "Ag": {"Vzz_1e21_V_per_m2": 9.0, "asymmetry": 0.0}, "Al": {"Vzz_1e21_V_per_m2": 1.03, "asymmetry": 0.0, "Vzz_axis": "along c", "isotope": "27Al", "quadrupole_coupling_size_MHz": 3.64, "highest_NQR_line_MHz": 1.09}}}, "structure": {"cell": {"a": 4.59, "c": 10.093}, "sites": [["La", "2c", "1/3", "2/3", 0.25], ["Ag", "4f", "1/3", "2/3", 0.5666], ["Al", "2a", 0, 0, 0]], "relaxed_in": "r²SCAN", "starting_structure": "a guess, made by putting other elements into a known structure and scaling its cell"}, "ground_state": {"method": "r²SCAN", "program": "dft", "energy_above_hull_meV_per_atom": 73, "magnetic_order": "none"}, "notes_on_the_results": {"notes": ["By Löwdin's projections, Al's p orbital along the axis of Vzz holds 0.90 electrons, and the two across it 0.92 each on average. These counts move charge from anions to cations, so they compare only between sites with like neighbours, and to about 0.03 electron. In our tests an imbalance of under 0.2 electron followed the gradient poorly.", "At La and Ag, a coarser mesh of k-points may change the gradient by up to a quarter, or by 0.04 × 10²¹ V/m² where it is small.", "The remaining notes are on the crystal's structure and ground state.", "Another structure of this formula, one from Alexandria in space group Pnma, lies 30 meV per atom below the crystal."]}, "run_times": {"this_property": ["r²SCAN single point with electric field gradients (8 atoms, 2,592 k-points): 19 s on 16 vCPUs (Intel Xeon).", "r²SCAN single point with electric field gradients (8 atoms, 1,372 k-points): 32 s on 4 vCPUs (Intel Xeon).", "r²SCAN single point (8 atoms, 605 k-points): 26 s on 4 vCPUs (Intel Xeon).", "Together these used 8.9 vCPU-minutes."]}}